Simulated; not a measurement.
{"property": "migration barrier of a dopant or an impurity", "host": "HfZrO4", "host_structure": "ordered ferroelectric", "guest": "S", "defect": "interstitial S", "charge": -2, "unpaired_electrons": 0, "choice_of_charge": "A rough first look in r²SCAN tried the charges +2, 0 and −2. This one was taken as the lowest of those over part of the gap. It needn't be the stable one at a given Fermi level.", "definition": "The highest point of the lowest path that was found on which the guest can travel without end in at least one direction, counted from the defect's lowest form (a form is a relaxed local minimum), at a fixed charge and spin. As for diffusion in equilibrium, the path needn't pass through that form, though a guest that starts there has to get out of it first. The guest may take a host atom's site while that atom stays beside it (within 3.3 Å for the lowest form, unless the path has a lower one, and about 4.7 Å on the way, or 0.3 Å more in the larger cell). It leaves out the energy to form the defect, and any trapping at others.", "method": "Plane-wave PAW DFT in our DFT code, on the host's r²SCAN lattice, with the supercell fixed and all atoms free. Forms were relaxed from many starts and joined by climbing-image elastic bands, in r²SCAN at 420 eV, in 96 sites with one mean-value k-point. The search then went on from its low forms and hops in 240 sites with the Γ point. In all it took 245 relaxations and 227 bands in r²SCAN. r²SCAN's barrier is from single points on the deciding structures, at 520 eV with one mean-value k-point. HSE06's adds to each of those the change from r²SCAN to HSE06 in the 96-site cell, where both relaxed the forms and the bands. HSE06 had no search of its own. The barrier has no spin polarisation. Single points at 420 eV, with the searches' k-points, then tested the lowest form and the highest saddle against r²SCAN's triplet and, if that lay under 2.5 eV above, against a start with opposite spins. Warnings about magnetism can come from those. A charged cell has a uniform background, and no correction, which would nearly cancel in a barrier. There is no zero-point, thermal, spin–orbit or added dispersion term.", "known_errors": "Against measured barriers of interstitials, r²SCAN missed 13 in covalent semiconductors, mostly silicon, by 0.11 eV on average (at worst 0.75 too low); 5 of H, Li and He in TiO₂, SnO₂ and In₂O₃ by 0.42 eV on average (at worst 1.15 too low); and 10 loosely measured ones, most in nitrides, by 0.43 eV on average (at worst 1.15 too low). HSE06 did about as well. None was of a halogen or in HfO₂, ZrO₂ or Al₂O₃, and a measured barrier can include trapping or be along a harder direction. The search can miss a lower form or path. A second one, with other random starts and twice the effort, moved 3 of 97 barriers by over 0.1 eV. VASP, on the same structures, came within 0.02 eV of 18 r²SCAN barriers of closed-shell defects in hosts with a gap, on average, and 0.11 at worst.", "doubts": ["Some of these results are doubtful; see the notes after them."], "migration_barrier_eV": {"r2SCAN": 1.27, "HSE06": 1.27}, "r2SCAN_barrier_is_for_travel": "within the (0 1 0) plane, to within about 0.05 eV", "directions": {"about": "These are r²SCAN's as relaxed, and those by extent count from form A. Directions and planes are in the conventional cell, and stand for their equivalents, which together may span more dimensions than one path does. All but the lowest had a lighter search, and so are upper bounds.", "r2SCAN_barriers_by_extent_of_travel_eV": {"along [1 0 0]": 1.26, "within the (0 1 0) plane": 1.29, "in all three dimensions": 2.4}, "if_it_never_rests_on_a_host_site": {"r2SCAN_barrier_eV": 0.98, "from_a_form_whose_r2SCAN_energy_is_eV": 0.31, "which_is": "S 0.8 Å from a site of O, with a displaced O atom 2.7 Å from it. Nearest to the guest are 2 Hf at 2.36 to 2.41 Å, 2 Zr at 2.55 to 2.70 Å and at least 8 O at 2.67 to 2.87 Å."}}, "path": {"about": "Structures and energies here are r²SCAN's as relaxed, before the final single points, and energies count from form A. A letter stands for all of a form's copies by symmetry, and a hop may be taken either way. Up to five of the lowest forms are listed, with those on the path. Other atoms than those named may lie well off their sites.", "forms": {"A": {"r2SCAN_energy_eV": 0.0, "is": "S 0.6 Å from a site of O, with a displaced O atom 3.0 Å from it. Nearest to the guest are 2 Zr at 2.37 to 2.49 Å, 1 Hf at 2.51 Å, 6 O at 2.68 to 2.95 Å and 1 Hf at 2.92 Å."}, "B": {"r2SCAN_energy_eV": 0.07, "is": "S 0.4 Å from a site of O, with a displaced O atom 3.0 Å from it. Nearest to the guest are 2 Hf at 2.36 to 2.40 Å, 1 Zr at 2.54 Å and 5 O at 2.61 to 2.93 Å."}, "C": {"r2SCAN_energy_eV": 0.14, "is": "S 0.4 Å from a site of O, with a displaced O atom 3.0 Å from it. Nearest to the guest are 2 Zr at 2.37 to 2.42 Å, 1 Hf at 2.53 Å and 5 O at 2.60 to 2.90 Å."}, "D": {"r2SCAN_energy_eV": 0.25, "is": "S 0.5 Å from a site of O, with a displaced O atom 4.3 Å from it. Nearest to the guest are 2 Hf at 2.35 to 2.40 Å, 1 Zr at 2.54 Å, 6 O at 2.63 to 2.94 Å and 1 Zr at 2.91 Å."}, "E": {"r2SCAN_energy_eV": 0.31, "is": "S 0.8 Å from a site of O, with a displaced O atom 2.7 Å from it. Nearest to the guest are 2 Hf at 2.36 to 2.41 Å, 2 Zr at 2.55 to 2.70 Å and at least 8 O at 2.67 to 2.87 Å."}, "F": {"r2SCAN_energy_eV": 0.33, "is": "S 0.7 Å from a site of O, with a displaced O atom 2.5 Å from it. Nearest to the guest are 2 Hf at 2.37 to 2.39 Å, 8 O at 2.55 to 2.90 Å and at least 2 Zr at 2.57 to 2.72 Å."}, "G": {"r2SCAN_energy_eV": 0.37, "is": "S 0.7 Å from a site of O, with a displaced O atom 2.5 Å from it. Nearest to the guest are 2 Zr at 2.39 to 2.40 Å, 8 O at 2.55 to 2.91 Å and at least 2 Hf at 2.56 to 2.69 Å."}, "H": {"r2SCAN_energy_eV": 0.64, "is": "S between the sites. Nearest to the guest are 1 Hf at 2.38 Å, 4 Zr at 2.47 to 2.92 Å and at least 7 O at 2.59 to 2.79 Å."}, "I": {"r2SCAN_energy_eV": 0.7, "is": "S 0.8 Å from a site of O, with a displaced O atom 2.8 Å from it. Nearest to the guest are 2 Zr at 2.37 to 2.57 Å, 2 Hf at 2.43 to 2.55 Å and 6 O at 2.60 to 2.91 Å."}, "J": {"r2SCAN_energy_eV": 0.73, "is": "S between the sites. Nearest to the guest are 1 Zr at 2.38 Å, 3 Hf at 2.45 to 2.76 Å, 7 O at 2.57 to 2.79 Å and at least 1 Hf at 2.98 Å."}, "K": {"r2SCAN_energy_eV": 0.8, "is": "S between the sites, with a displaced O atom 2.5 Å from it. Nearest to the guest are 1 Zr at 2.37 Å, 2 Hf at 2.43 Å, 5 O at 2.48 to 2.75 Å and 1 Zr at 2.66 Å."}, "L": {"r2SCAN_energy_eV": 1.03, "is": "S on a site of O, with a displaced O atom 4.0 Å from it. Nearest to the guest are 2 Zr at 2.35 to 2.38 Å, 1 Hf at 2.41 Å and 5 O at 2.63 to 2.83 Å."}, "M": {"r2SCAN_energy_eV": 1.07, "is": "S 0.7 Å from a site of O, with a displaced O atom 4.7 Å from it. Nearest to the guest are 2 Hf at 2.36 to 2.55 Å, 1 Zr at 2.37 Å, 7 O at 2.58 to 2.84 Å and 1 Zr at 2.61 Å."}}, "hops": [{"hop": 1, "between": ["A", "L"], "largest_moves": "O by 1.5 Å, O by 1.2 Å and S by 0.5 Å", "r2SCAN_energies_along_it_eV": [0.0, 0.09, 0.42, 0.9, 1.15, 1.03]}, {"hop": 2, "between": ["L", "I"], "largest_moves": "O by 1.1 Å and S by 0.8 Å", "r2SCAN_energies_along_it_eV": [1.03, 1.04, 1.08, 0.91, 0.7]}, {"hop": 3, "between": ["K", "I"], "largest_moves": "O by 1.0 Å", "r2SCAN_energies_along_it_eV": [0.8, 0.95, 0.86, 0.74, 0.7]}, {"hop": 4, "between": ["K", "J"], "largest_moves": "S by 0.8 Å", "r2SCAN_energies_along_it_eV": [0.8, 0.85, 0.82, 0.76, 0.73]}, {"hop": 5, "between": ["F", "J"], "largest_moves": "O by 1.8 Å and S by 1.1 Å", "r2SCAN_energies_along_it_eV": [0.33, 0.71, 0.92, 0.85, 0.79, 0.73]}, {"hop": 6, "between": ["F", "D"], "largest_moves": "O by 1.8 Å and O by 1.1 Å", "r2SCAN_energies_along_it_eV": [0.33, 0.41, 0.63, 0.86, 0.66, 0.41, 0.25]}, {"hop": 7, "between": ["D", "E"], "largest_moves": "O by 1.6 Å and O by 1.0 Å", "r2SCAN_energies_along_it_eV": [0.25, 0.41, 0.64, 0.72, 0.54, 0.31]}, {"hop": 8, "between": ["E", "B"], "largest_moves": "O by 1.4 Å", "r2SCAN_energies_along_it_eV": [0.31, 0.41, 0.53, 0.25, 0.07]}, {"hop": 9, "between": ["M", "B"], "largest_moves": "O by 1.9 Å and S by 1.1 Å", "r2SCAN_energies_along_it_eV": [1.07, 1.14, 1.23, 1.19, 1.06, 0.6, 0.21, 0.11, 0.07]}, {"hop": 10, "between": ["H", "M"], "largest_moves": "O by 1.5 Å and S by 1.0 Å", "r2SCAN_energies_along_it_eV": [0.64, 0.76, 0.93, 1.13, 1.26, 1.16, 1.07], "is_the_highest": true}, {"hop": 11, "between": ["H", "G"], "largest_moves": "O by 1.8 Å and S by 1.1 Å", "r2SCAN_energies_along_it_eV": [0.64, 0.73, 0.83, 0.95, 0.99, 0.91, 0.37]}, {"hop": 12, "between": ["G", "A"], "largest_moves": "O by 2.1 Å", "r2SCAN_energies_along_it_eV": [0.37, 0.5, 0.61, 0.75, 0.5, 0.12, 0.0]}], "a_sequence_of_hops_that_repeats": [1, 2, 3, 4, 5, 6, 7, 8, 9, 10, 11, 12], "at_the_highest_saddle": "Nearest to the guest are 1 Hf at 2.37 Å, 2 Zr at 2.40 to 2.54 Å and 6 O at 2.53 to 2.95 Å."}, "r2SCAN_as_relaxed_by_sites_in_the_supercell_eV": {"96": 1.49, "240": 1.26, "96, for the larger cell's form and saddle": 1.54}, "structures": {"about": "The cells are the host's r²SCAN ones. The atoms are those within 4.5 Å of the guest, in Å from it, as r²SCAN relaxed them. The saddle needn't lie beside the lowest form.", "space_group": "Pc (7)", "conventional_cell_ang": [[5.079, 0.0, 0.0], [0.0, 5.051, 0.0], [-0.016, 0.0, 5.266]], "supercell_ang": [[10.173, -10.103, -5.266], [-10.173, -10.103, 5.266], [-5.046, -10.103, -10.531]], "lowest_form": ["S 0.00 0.00 0.00", "Zr 0.47 2.24 -0.62", "Zr 0.34 -0.92 2.29", "Hf -2.34 -0.82 -0.40", "O -0.97 -2.19 1.19", "O -1.12 -2.16 -1.39", "O -1.39 0.10 -2.45", "O 2.30 0.09 1.70", "Hf 2.81 -0.78 -0.13", "O 1.54 -1.80 -1.74", "O 1.59 -2.28 0.97", "O 0.74 1.40 -2.53", "O 2.64 1.11 -0.86", "O -0.43 0.85 2.94", "Zr 0.38 -0.59 -3.07", "O -0.98 2.86 1.04", "Zr 0.31 -3.22 -0.43", "O -2.92 0.18 1.47", "O 1.62 2.93 0.92", "O -3.20 0.88 -1.09", "O -1.04 3.21 -1.66", "Hf -2.25 1.85 2.41", "Hf -2.37 1.81 -2.85", "Hf 2.85 1.87 2.47", "O -3.51 -2.19 0.79", "O 1.66 3.55 -1.70", "O -0.97 -1.87 3.78", "O 1.59 -1.87 3.59", "Hf 2.80 1.87 -2.78", "O -3.56 -1.82 -1.86", "O 2.45 0.08 -3.69"], "highest_saddle": ["S 0.00 0.00 0.00", "Hf 2.05 -0.82 0.85", "Zr -1.25 1.99 0.47", "O -1.91 0.91 -1.39", "Zr -0.95 -0.84 -2.20", "O 0.15 -2.31 -1.20", "O 2.59 0.54 -0.70", "O -2.20 0.49 1.57", "O 1.09 0.10 2.56", "O 0.83 0.19 -2.83", "O 0.44 -2.33 1.79", "O -2.29 -1.86 -0.61", "Hf 1.55 1.84 -1.91", "O 0.26 3.04 -0.81", "Zr -0.84 -0.85 2.93", "O 0.24 2.75 1.79", "Zr -0.88 -3.22 0.37", "O 2.83 -2.05 -0.56", "O -2.18 -2.14 1.96", "Hf -3.57 -0.86 0.75", "O 3.83 0.07 1.36", "O -2.35 3.31 -0.68", "Hf 1.57 1.85 3.41", "Hf 1.67 -3.33 -1.94", "O 0.33 -2.19 -3.63", "O 2.97 -2.24 2.10", "O -1.55 0.81 3.92", "O -2.32 2.99 2.06", "O 2.82 3.19 -0.71", "O -1.71 0.11 -4.01", "O 2.79 2.77 1.96", "O -4.34 0.79 -0.18", "O 0.90 -4.36 -0.14", "Hf 1.56 4.11 0.75", "Hf -3.62 1.83 -1.92", "O 0.27 2.82 -3.49"]}, "notes_on_the_results": {"doubts": ["In r²SCAN a form with the displaced host atom further from the guest, or the host further rearranged, lies up to 0.2 eV below the lowest compact form. It isn't the zero here, so the barrier may be too low by that much, or the defect may break up before it travels."]}, "warnings_in_any_run_including_those_set_aside": {"cutoff_below_recommended": "The cutoff of 420 eV is below the recommended 500 eV.", "lost_moment": "An atom or the cell lost its initial magnetic moment.", "changed_orbitals": "An atom's p, d or f electrons moved to other orbitals or atoms between two SCF runs.", "neb_end_point": "The last end point is at least 0.014 eV higher than another geometry on the same side of the energy maximum, so the barrier from this end point is underestimated."}, "run_times": ["a first look at one charge, with several r²SCAN relaxations side by side, in our DFT code (97 atoms): 703 s on 16 vCPUs (AMD EPYC).", "a stretch of the search, which is many r²SCAN relaxations and elastic bands, in our DFT code, 8 runs (97 to 241 atoms): 3,630 to 7,014 s each on 16 vCPUs (AMD EPYC, Intel Xeon).", "r²SCAN single point, in our DFT code, 2 runs (97 atoms): 28 to 33 s each on 16 vCPUs (AMD EPYC).", "r²SCAN single point, at the higher cutoff and on the finer mesh, in our DFT code, 7 runs (241 atoms): 94 to 118 s each on 16 vCPUs (AMD EPYC).", "relaxations in r²SCAN and then in HSE06, in our DFT code, 3 runs (97 atoms): 77 to 134 s each on 16 vCPUs (AMD EPYC).", "elastic bands in r²SCAN and then in HSE06, with their ends' relaxations, in our DFT code, 4 runs (97 atoms): 525 to 732 s each on 16 vCPUs (AMD EPYC).", "HSE06 single point, in our DFT code (97 atoms): 86 s on 16 vCPUs (AMD EPYC).", "r²SCAN single points that test a closed shell against spin-polarised states, in our DFT code, 3 runs (97 to 241 atoms): 76 to 232 s each on 16 vCPUs (AMD EPYC)."]}